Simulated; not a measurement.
{"formula": "LaNbMnGe2", "space_group": "I-4m2", "property": "magnetic ground state among collinear orders", "method": {"name": "r²SCAN", "program": "dft", "known_error": "On metals of V to Ni other than oxides and halides in our tests, it told rightly whether a magnet has a net moment or is an antiferromagnet in 82 of 96, made strong magnets' net moments 14% too large on average, and gave moments to 13 of 22 that have no magnetic order. Its competing phases and elements may have used any of our builds. Put on one zero, their energies agreed within 0.13 meV per atom in nine of ten, but about one magnetic run in fifty ended in another state."}, "notes": ["The moments are spins alone, and a site's is that within a sphere whose radius is about 0.4 of its atom's shortest bond.", "Moments that are too large can reverse the polarisation's sign, as they do in iron.", "In our tests r²SCAN made most magnetic metals' net moments too large, a few by over half. A weak moment can be several times too large, and even a large one may not be real."], "caution": "Some of these results are doubtful; see the notes after them.", "structure": {"cell": {"a": 4.143, "c": 11.917}, "sites": [["La", "2a", 0, 0, 0], ["Nb", "2c", 0, 0.5, 0.25], ["Mn", "2d", 0, 0.5, 0.75], ["Ge", "4e", 0, 0, 0.3857]], "relaxed_in": "r²SCAN", "starting_structure": "a calculated one from the Alexandria database"}, "values": {"magnetic_order": "ferromagnetic", "kind_of_order_is_decided_in_this_method": true, "net_moment_μB_per_formula_unit": 2.75, "magnetisation_T": 0.31, "site_moments_μB": {"La": -0.11, "Nb": -0.44, "Mn": 3.66}, "spin_polarisation_at_fermi_level_percent": -5, "list_of_orders": [{"order": "parallel spins", "energy_meV_per_magnetic_atom": 0}, {"order": "spins opposed in none of the Mn–Mn pairs at 4.14 Å and half at 6.64 Å", "energy_meV_per_magnetic_atom": 12.9}, {"order": "spins opposed in none of the Mn–Mn pairs at 4.14 Å and all at 6.64 Å", "energy_meV_per_magnetic_atom": 46}, {"order": "spins opposed in half of the Mn–Mn pairs at 4.14 Å and half at 6.64 Å", "energy_meV_per_magnetic_atom": 207}, {"order": "spins opposed in all of the Mn–Mn pairs at 4.14 Å and half at 6.64 Å", "energy_meV_per_magnetic_atom": 225}]}, "ground_state": {"method": "r²SCAN", "program": "dft", "energy_above_hull_meV_per_atom": 83}, "notes_on_the_results": {"notes": ["By their coarse meshes of k-points, the list's energies can be several meV off.", "The polarisation is averaged over about 0.1 eV, and is negative since it favours the minority spin.", "The opposed moments on Nb are too small to count in the order's name, and over 0.5 μB they would make it ferrimagnetic.", "This is the lowest state found from six collinear starts. The list's distances and energies, per Mn, are from rougher runs with fewer k-points, on the structure relaxed from parallel spins. With the two compared states relaxed and with the full k-points, the best other state lies 12.7 meV per Mn higher. The best other state turns over less often than the simplest orders do, as with two layers up and two down, or unevenly, as with one spin in four. Against parallel spins, the lowest of the simplest lies at +41 meV per Mn with the full k-points."]}}